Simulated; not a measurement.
{"formula": "Ca2YIrO6", "space_group": "P2_1/c", "property": "Mössbauer parameters", "of": {"nucleus": "193Ir"}, "method": {"name": "r²SCAN", "program": "dft", "known_error": "These runs use the DFT code's usual PAW data, as the ground state did."}, "notes": ["The hyperfine field rests on the calculated magnetic order, leaves out its orbital and dipolar parts, which can be as large, and isn't given as a value. It has hardly been tested at this nucleus, and may be several times off.", "Spin–orbit coupling is left out, which can move the gradients at and beside Ir. In our tests it moved some heavy elements' by next to nothing, and Bi's in Bi₂Se₃ by over half.", "The gradients are those of the magnetic state, whose order, uneven filling of the orbitals or slight distortion can give a site a gradient or an asymmetry that the structure's symmetry forbids.", "The gradient at Ir depends on how its open d shell is filled, which spin–orbit coupling, left out here, can change. In our tests on four salts of Fe with nearly degenerate d orbitals, the splittings were mostly 1.6 to 3 times too large.", "The remaining notes are on the crystal's structure and ground state.", "Without a U, r²SCAN can turn an insulating oxide or halide with moments into a metal.", "The magnetic orders were compared without spin–orbit coupling, which is strong on Ir, and can change which is lowest.", "r²SCAN can give a metal moments that are too large, or that the real one lacks, and can choose the wrong order."], "caution": "The crystal's structure or ground state is in some doubt; see the notes after the results.", "structure": {"cell": {"a": 5.552, "b": 5.776, "c": 9.64, "beta": 124.23}, "sites": [["Ca", "4e", 0.2688, 0.0582, 0.7504], ["Y", "2a", 0, 0, 0], ["Ir", "2d", 0.5, 0, 0.5], ["O", "4e", 0.1583, 0.0423, 0.2684], ["O", "4e", 0.2686, 0.6869, 0.0542], ["O", "4e", 0.3811, 0.2161, 0.0617]], "relaxed_in": "r²SCAN", "starting_structure": "a calculated one from the Alexandria database"}, "values": {"sites": {"Ir": {"isomer_shift_mm_per_s": -0.12, "quadrupole_splitting_mm_per_s": 2.62, "Vzz_1e21_V_per_m2": 16.5, "asymmetry": 0.45, "Vzz_axis": "at 49° to its shortest bond (to O)", "contact_hyperfine_field_T": null}}}, "ground_state": {"method": "r²SCAN", "program": "dft", "energy_above_hull_meV_per_atom": 43, "magnetic_order": "ferromagnetic"}, "notes_on_the_results": {"notes": ["The parameters are for atoms at rest. Velocities are for the γ ray of 73 keV. The splitting has the sign of eQVzz, for the ground level's tabulated quadrupole moment Q of +751 mb (Stone, IAEA, INDC(NDS)-0833, 2021).", "At Ir the calculation gives a contact hyperfine field of −58.5 T, counted as positive along the crystal's net spin moment.", "By Löwdin's projections in the DFT code, Ir's d orbitals hold 6.74 electrons, and dxy + dx²−y² − (dxz + dyz)/2 − dz² is +0.21, with z along the axis of Vzz. These counts move charge from anions to cations, so they compare only between sites with like neighbours, and to about 0.03 electron. A positive imbalance makes Vzz more positive, but uneven p orbitals, which aren't counted, often outweigh it.", "The isomer shift is against Ir metal, from the density at the nucleus by a straight line that is fitted to the measured shifts of 7 sites. So few sites make the known error itself unsure, and five of them are complex ions, which we calculated in salts of our own choice.", "The remaining notes are on the crystal's structure and ground state.", "Spin–orbit coupling takes the ground state's density of states at the Fermi level from 0.28 to 0.21 per eV per atom.", "By the formula's charges, its Ir has four 5d electrons, and in an octahedron spin–orbit coupling usually leaves such an ion with no moment (J = 0). So the real crystal may well have no moments on Ir, and no order of them. In our tests K₂OsBr₆ and Ba₂YIrO₆ kept their moments even with the coupling, though both are really non-magnetic (Warzanowski et al., doi:10.1103/PhysRevB.108.125120, 2023; and Hammerath et al., arXiv:1707.06027, 2017)."]}, "run_times": {"this_property": ["r²SCAN single point with electric field gradients (20 atoms, 720 k-points, spin-polarised): 1.8 min on 16 vCPUs (Intel Xeon).", "r²SCAN single point with electric field gradients on a coarser k-mesh as a check (20 atoms, 350 k-points, spin-polarised): 81 s on 16 vCPUs (Intel Xeon).", "r²SCAN single point (20 atoms, 576 k-points, spin-polarised): 2.4 min on 16 vCPUs (AMD EPYC).", "Together these used 89 vCPU-minutes."]}}